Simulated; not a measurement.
{"material": "amorphous SiO₂/largely crystalline HfO₂ with an oxide layer of 75% Ge and 25% Ti", "family": "dipole layers between amorphous silica and largely crystalline hafnia", "design": {"dopant": "Ge", "codopant": "Ti", "share": 25}, "added_cations_1e14_per_cm2": {"Ge": 5.44, "Ti": 1.81}, "method": "Learned potentials made this structure. NEP89 quenched the two films, and PET-MAD relaxed them, and then, with every mass set to 25 u, melted the middle of the stack at 5000 K, held it at 3200 K for 4.5 ps, cooled it to 1400 K in 9 ps and then to 100 K, and relaxed it. r²SCAN at 500 eV (PAW, Γ point, dipole correction) then relaxed it for up to 12 steps, towards 0.12 eV/Å. Atoms tagged 0 stayed where the potentials put them, and those tagged 2 moved as one body. The undoped stacks' and crystalline oxides' values were calculated beforehand in the DFT code, with the same PAW files. A threshold shift is the vacuum step of a blank, which is the same stack with a layer of HfO₂, less this stack's.", "check_against_measurements": "This method missed its check: for six elements, differences between mean shifts were 0.32 V off, where 0.25 was allowed and predicting no change gives 0.44. That supports a large change's direction, and not its size. The other quantities are unchecked. No measured shift was compared for Ge. Measured with Ti alone, in other stacks: about +0.25 V for 1 nm of its oxide (Maeng et al., Applied Physics Letters 96, 082905, 2010).", "limits": "There is no silicon channel, gate metal or fixed charge, and the layer was put at the interface by hand. The potentials have no explicit long-range electrostatics. PET-MAD's energies favour large dipoles more than r²SCAN's do, so it probably exaggerates differences between layers. The slab's free faces can set its gap. The melt's height is fixed by an assumed volume for each oxide, which the added thickness mostly repeats.", "note": "This is one small glass. Its step scatters from glass to glass by 0.6 to 1.2 V, depending on the layer, so only the mean of many is a prediction. A state's shares are as the DFT code divides it among the atoms, and another division would give other shares.", "zero_of_the_shifts": "The blank only adds HfO₂ to HfO₂, which should shift nothing, yet its vacuum step lies 0.26 ± 0.05 V from that of the stack with no layer, for an unknown cause. So the zero of these shifts is unsure by about that much, and those from the blank were mostly more negative than the measured ones. This layer's mean shift is negative from the blank and positive from the stack with no layer, so the calculation doesn't show which way it moves a threshold.", "threshold_shift_of_all_cells_V": {"mean": -0.03, "standard_error": 0.064, "cells": 124, "mean_from_the_stack_with_no_layer": 0.237}, "r2SCAN": {"vacuum_step_hafnia_less_silica_eV": -1.616, "slab_gap_eV": 3.354, "highest_filled_state_shares": {"Si": 0.0, "O": 0.96, "Hf": 0.04, "Ge": 0.0, "Ti": 0.0}, "lowest_empty_state_shares": {"Si": 0.01, "O": 0.22, "Hf": 0.02, "Ge": 0.02, "Ti": 0.74}, "threshold_shift_V": 0.137, "largest_force_left_eV_per_angstrom": 0.084, "dopants": {"Ge": {"effective_coordination_number": 4.37, "oxygen_bond_angstrom": 1.79, "share_of_its_oxygens_on_Si": 0.26, "share_of_its_oxygens_on_Hf": 0.65}, "Ti": {"effective_coordination_number": 4.75, "oxygen_bond_angstrom": 1.914, "share_of_its_oxygens_on_Si": 0.64, "share_of_its_oxygens_on_Hf": 0.55}}, "Si_O_Si_bridges": 41, "oxygens_on_one_Si": 14, "O_O_bonds": 0}, "structure_from_the_learned_potentials": {"cell_angstrom": [10.5, 10.5, 29.0], "elements": "Si O Si O O O O O O Si O O Si O O O Si O O O Si O O O Si O O O O O Si O Si Si Si Si Si Si O O O O O Si Si O O O Si O O Si O Si Si O O Si O Si O O O O Si O O O O O Si O O Hf O O O O O O O O Hf Hf O Hf O O Hf O O O O O O O O O Hf Hf Hf Hf Hf Hf Hf O Hf O O O O O Hf Hf Hf Hf O O O Hf O O O Hf O O O Hf O O O O O Hf Hf O O O O Hf O Hf O O O O Ge O Ge Ge O O O Ge O O Ge O O O O Ti O O O Ti Ge O", "tags": "001010011000010001111111000001010000111000110110110101100110010001101110211221221112112121212112221212111221111211212211222211222212122112121221111111111111111111111111", "positions_angstrom": [[4.132, 8.754, 5.89], [2.688, 8.373, 5.189], [8.259, 0.062, 12.578], [7.721, 10.191, 6.252], [7.631, 9.263, 11.846], [3.812, 10.216, 6.498], [1.936, 1.716, 6.009], [4.202, 2.875, 10.2], [3.698, 0.354, 10.77], [5.612, 3.394, 6.602], [0.353, 2.418, 8.099], [10.269, 0.332, 6.605], [8.254, 7.881, 8.426], [9.667, 2.864, 10.276], [8.756, 3.938, 7.861], [3.432, 5.638, 8.309], [9.342, 2.672, 8.692], [1.71, 2.016, 10.468], [4.919, 0.512, 13.173], [6.866, 3.324, 10.548], [3.615, 10.461, 12.353], [5.301, 5.34, 10.065], [8.471, 3.967, 12.828], [1.192, 6.446, 9.747], [0.407, 1.832, 6.56], [3.043, 1.366, 8.278], [9.001, 9.326, 8.409], [4.945, 4.82, 6.179], [0.233, 7.231, 5.51], [1.854, 6.777, 12.256], [9.237, 6.753, 5.949], [3.443, 8.864, 12.693], [8.638, 3.799, 6.234], [2.546, 6.866, 8.934], [3.883, 5.871, 6.754], [1.753, 7.31, 6.036], [0.842, 6.006, 11.263], [7.224, 3.103, 12.128], [2.306, 0.64, 12.996], [9.83, 2.774, 5.733], [2.514, 5.866, 5.858], [5.71, 3.415, 8.207], [0.329, 2.383, 12.704], [5.12, 1.284, 14.574], [7.04, 8.724, 6.032], [1.503, 3.286, 15.639], [10.44, 5.145, 14.022], [8.46, 1.379, 8.214], [5.499, 3.76, 9.77], [7.571, 1.514, 12.238], [4.424, 7.41, 6.778], [7.313, 7.768, 11.345], [5.634, 8.903, 5.228], [4.72, 6.641, 10.848], [0.558, 2.9, 11.167], [9.16, 6.843, 7.572], [8.917, 5.226, 5.521], [3.173, 1.65, 9.891], [8.066, 7.412, 9.943], [3.354, 1.25, 6.71], [6.888, 8.104, 7.554], [9.839, 6.386, 11.734], [7.098, 3.296, 5.937], [4.581, 2.198, 6.198], [8.854, 0.055, 7.364], [3.923, 2.317, 14.86], [5.919, 3.804, 12.864], [1.863, 7.658, 7.656], [5.761, 7.845, 10.958], [3.531, 7.435, 10.061], [2.212, 7.976, 13.257], [8.114, 7.74, 5.286], [9.136, 1.562, 23.757], [4.443, 9.93, 19.889], [0.579, 7.31, 19.156], [6.327, 1.559, 23.807], [9.137, 5.064, 23.755], [8.366, 0.59, 17.794], [1.397, 3.311, 21.996], [3.893, 8.56, 23.758], [7.723, 5.455, 20.254], [2.523, 7.278, 17.49], [0.235, 6.897, 15.286], [10.432, 10.309, 23.384], [5.258, 4.602, 19.484], [3.763, 3.357, 19.61], [3.888, 1.567, 23.753], [5.484, 8.288, 19.78], [7.765, 1.561, 22.284], [3.256, 1.492, 20.172], [3.928, 6.81, 21.798], [5.016, 0.23, 15.842], [9.143, 8.562, 23.758], [10.304, 8.596, 16.187], [7.371, 6.525, 12.454], [3.884, 5.064, 23.759], [6.326, 5.06, 23.808], [3.922, 3.318, 21.798], [9.151, 6.757, 19.63], [5.182, 6.811, 23.384], [6.087, 6.385, 19.309], [2.516, 5.062, 22.282], [1.752, 8.881, 18.441], [1.465, 5.642, 18.392], [3.848, 6.507, 16.128], [6.648, 3.311, 21.995], [10.434, 6.811, 23.38], [7.489, 8.821, 16.292], [8.47, 8.618, 20.059], [7.689, 1.281, 20.167], [10.493, 0.928, 14.926], [9.174, 3.31, 21.801], [7.119, 6.952, 16.107], [10.421, 3.141, 14.549], [7.764, 5.061, 22.284], [8.98, 10.067, 16.003], [9.176, 10.309, 21.8], [1.078, 5.062, 23.805], [5.612, 0.847, 18.712], [9.301, 0.02, 19.673], [1.077, 1.56, 23.811], [6.334, 8.562, 23.81], [6.651, 10.31, 21.992], [5.177, 3.311, 23.382], [7.836, 6.625, 18.06], [3.588, 2.413, 17.515], [6.652, 6.812, 21.997], [5.184, 10.309, 23.382], [1.401, 10.311, 21.996], [3.927, 10.308, 21.801], [5.401, 6.642, 17.392], [9.177, 6.812, 21.798], [6.344, 2.662, 17.181], [2.52, 8.562, 22.284], [2.513, 1.562, 22.285], [0.226, 10.039, 18.424], [2.458, 4.765, 19.993], [1.403, 6.813, 21.99], [3.087, 4.817, 17.239], [10.428, 3.31, 23.384], [8.27, 3.321, 18.751], [7.769, 8.561, 22.285], [1.084, 8.56, 23.807], [2.706, 8.84, 20.147], [8.875, 3.064, 15.772], [8.278, 10.258, 14.163], [9.58, 3.298, 19.909], [4.428, 6.091, 12.361], [8.897, 5.729, 13.095], [7.279, 1.853, 18.486], [2.363, 7.25, 14.756], [6.571, 1.993, 14.639], [3.928, 4.836, 14.915], [3.179, 3.464, 15.974], [3.465, 10.059, 17.998], [10.324, 4.853, 19.536], [7.17, 3.241, 15.722], [8.727, 6.748, 14.683], [9.801, 0.111, 12.049], [10.392, 1.785, 19.915], [6.732, 4.868, 15.284], [5.34, 5.323, 13.718], [0.879, 8.866, 13.554], [0.305, 5.706, 16.787], [5.421, 6.972, 14.85], [0.569, 0.258, 13.332], [4.458, 0.88, 17.338], [1.082, 4.414, 11.315]]}, "structure_after_r2SCAN": {"cell_angstrom": [10.5, 10.5, 29.0], "elements": "Si O Si O O O O O O Si O O Si O O O Si O O O Si O O O Si O O O O O Si O Si Si Si Si Si Si O O O O O Si Si O O O Si O O Si O Si Si O O Si O Si O O O O Si O O O O O Si O O Hf O O O O O O O O Hf Hf O Hf O O Hf O O O O O O O O O Hf Hf Hf Hf Hf Hf Hf O Hf O O O O O Hf Hf Hf Hf O O O Hf O O O Hf O O O Hf O O O O O Hf Hf O O O O Hf O Hf O O O O Ge O Ge Ge O O O Ge O O Ge O O O O Ti O O O Ti Ge O", "tags": "001010011000010001111111000001010000111000110110110101100110010001101110211221221112112121212112221212111221111211212211222211222212122112121221111111111111111111111111", "positions_angstrom": [[4.132, 8.754, 5.89], [2.688, 8.373, 5.189], [8.456, 0.101, 12.415], [7.721, 10.191, 6.252], [7.719, 9.231, 11.954], [3.812, 10.216, 6.498], [1.936, 1.716, 6.009], [4.186, 2.942, 10.195], [3.707, 0.389, 10.683], [5.612, 3.394, 6.602], [0.353, 2.418, 8.099], [10.269, 0.332, 6.605], [8.254, 7.881, 8.426], [9.656, 2.869, 10.272], [8.756, 3.938, 7.861], [3.432, 5.638, 8.309], [9.342, 2.672, 8.692], [1.716, 2.053, 10.447], [4.928, 0.602, 13.022], [6.881, 3.305, 10.475], [3.616, 10.508, 12.254], [5.355, 5.388, 10.02], [8.519, 3.972, 12.712], [1.2, 6.409, 9.722], [0.407, 1.832, 6.56], [3.043, 1.366, 8.278], [9.001, 9.326, 8.409], [4.945, 4.82, 6.179], [0.233, 7.231, 5.51], [1.863, 6.777, 12.193], [9.237, 6.753, 5.949], [3.492, 8.901, 12.554], [8.638, 3.799, 6.234], [2.546, 6.866, 8.934], [3.883, 5.871, 6.754], [1.753, 7.31, 6.036], [0.827, 5.996, 11.233], [7.275, 3.103, 12.045], [2.271, 0.61, 12.895], [9.83, 2.774, 5.733], [2.514, 5.866, 5.858], [5.71, 3.415, 8.207], [0.305, 2.351, 12.677], [5.167, 1.438, 14.376], [7.04, 8.724, 6.032], [1.645, 3.571, 15.494], [10.413, 5.167, 13.988], [8.46, 1.379, 8.214], [5.504, 3.79, 9.752], [7.65, 1.499, 12.119], [4.424, 7.41, 6.778], [7.339, 7.79, 11.34], [5.634, 8.903, 5.228], [4.766, 6.705, 10.772], [0.546, 2.895, 11.148], [9.16, 6.843, 7.572], [8.917, 5.226, 5.521], [3.176, 1.705, 9.862], [8.094, 7.422, 9.95], [3.354, 1.25, 6.71], [6.888, 8.104, 7.554], [9.831, 6.399, 11.696], [7.098, 3.296, 5.937], [4.581, 2.198, 6.198], [8.854, 0.055, 7.364], [3.945, 2.434, 14.675], [5.982, 3.903, 12.732], [1.863, 7.658, 7.656], [5.805, 7.917, 10.897], [3.55, 7.48, 10.016], [2.274, 8.013, 13.12], [8.114, 7.74, 5.286], [9.15, 1.916, 23.508], [4.355, 10.252, 19.626], [0.608, 7.652, 18.881], [6.341, 1.913, 23.558], [9.151, 5.418, 23.505], [8.348, 0.87, 17.602], [1.411, 3.664, 21.746], [3.907, 8.914, 23.509], [7.769, 5.793, 20.013], [2.657, 7.548, 17.319], [0.34, 7.073, 15.081], [10.446, 10.663, 23.134], [5.272, 4.999, 19.315], [3.794, 3.715, 19.339], [3.902, 1.921, 23.504], [5.448, 8.638, 19.562], [7.779, 1.915, 22.035], [3.257, 1.861, 19.926], [3.942, 7.164, 21.549], [5.144, 0.404, 15.661], [9.157, 8.916, 23.508], [10.666, 8.753, 16.14], [7.335, 6.502, 12.424], [3.898, 5.418, 23.509], [6.34, 5.414, 23.559], [3.936, 3.671, 21.549], [9.212, 7.094, 19.401], [5.196, 7.165, 23.135], [6.14, 6.752, 19.119], [2.53, 5.416, 22.033], [1.699, 9.183, 18.038], [1.547, 5.968, 18.19], [3.985, 6.7, 15.985], [6.662, 3.665, 21.745], [10.448, 7.165, 23.13], [7.822, 9.096, 16.01], [8.504, 8.958, 19.83], [7.71, 1.619, 19.938], [10.855, 1.043, 14.991], [9.188, 3.664, 21.551], [7.261, 7.267, 15.899], [10.554, 3.17, 14.506], [7.778, 5.415, 22.034], [9.376, 10.331, 16.025], [9.19, 10.663, 21.551], [1.092, 5.415, 23.556], [5.63, 1.116, 18.489], [9.307, 0.369, 19.434], [1.091, 1.914, 23.562], [6.348, 8.916, 23.56], [6.665, 10.664, 21.743], [5.191, 3.665, 23.132], [7.933, 6.978, 17.842], [3.703, 2.68, 17.301], [6.666, 7.166, 21.748], [5.198, 10.663, 23.133], [1.415, 10.665, 21.746], [3.941, 10.662, 21.552], [5.534, 6.969, 17.198], [9.191, 7.166, 21.548], [6.371, 2.935, 16.925], [2.534, 8.916, 22.035], [2.527, 1.915, 22.035], [0.122, 10.386, 18.017], [2.486, 5.096, 19.799], [1.417, 7.167, 21.741], [3.178, 5.056, 17.121], [10.442, 3.664, 23.135], [8.282, 3.631, 18.507], [7.783, 8.915, 22.036], [1.098, 8.913, 23.558], [2.596, 9.231, 19.835], [8.948, 2.986, 15.634], [8.906, 10.482, 13.98], [9.597, 3.637, 19.664], [4.463, 6.188, 12.288], [8.913, 5.73, 13.066], [7.283, 2.157, 18.259], [2.492, 7.308, 14.606], [6.627, 2.144, 14.412], [4.227, 4.971, 14.872], [3.325, 3.68, 15.795], [3.417, 10.383, 17.702], [10.364, 5.185, 19.328], [7.284, 3.391, 15.478], [8.852, 6.991, 14.494], [9.944, 0.108, 11.749], [10.412, 2.115, 19.674], [7.042, 5.058, 15.019], [5.561, 5.499, 13.544], [0.912, 8.851, 13.462], [0.392, 5.916, 16.605], [5.561, 7.162, 14.678], [0.518, 0.272, 13.262], [4.518, 1.129, 17.092], [1.059, 4.409, 11.341]]}, "run_times": ["melt and quench of 2 cells with the learned potential PET-MAD, 64 runs (168 atoms): 2,478 to 6,967 s each on 4 vCPUs (AMD EPYC, Intel Xeon).", "r²SCAN relaxation, 127 runs (168 atoms): 91 to 1,007 s each on 16 vCPUs (AMD EPYC, Intel Xeon).", "HSE06 single point, 4 runs (168 atoms): 656 to 1,028 s each on 16 vCPUs (AMD EPYC, Intel Xeon)."]}